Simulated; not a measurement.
{"formula": "In3AlSb4", "space_group": "P-43m", "property": "core-level binding energy in X-ray photoemission", "of": {"line": "Al 2p3/2"}, "method": {"name": "HSE06 without the valence electrons' spin–orbit coupling, with a core electron taken out of one atom in a supercell of 32 atoms, and the valence electrons relaxed (ΔSCF)", "program": "dft", "known_error": "In our tests without moments, this calculation in HSE06 missed 25 measured lines of B to Ti by 0.45 eV on average, mostly on the low side."}, "notes": ["The hole leaves the supercell charged. The DFT code adds 0.15 eV for its periodic images, with the electrons' permittivity of 13.3 that it gives in r²SCAN.", "Counted from the valence band's top, an energy tells as much of that top as of the atom's charge, and a spectrum that is counted from the Fermi level would lie higher.", "If the valence band's top is mainly of the p states of Sb, spin–orbit coupling would raise it, and the energy with it, by tenths of an eV.", "The energies are the calculation's own, with no measured line to set their scale. In the supercell, the DFT code's search for a lower state of the electrons was off. Satellites, vibrations and surfaces are left out.", "The remaining notes are on the crystal's structure and ground state.", "Without spin–orbit coupling, a narrow gap in r²SCAN+rVV10 of a compound of Sb, Te, Hg or Tl can be too wide as well as too narrow.", "With spin–orbit coupling a gap in r²SCAN+rVV10 is usually too narrow, so it needn't be nearer the real one than the gap without."], "structure": {"cell": {"a": 6.427}, "sites": [["In", "3c", 0, 0.5, 0.5], ["Al", "1a", 0, 0, 0], ["Sb", "4e", 0.2415, 0.2415, 0.2415]], "relaxed_in": "r²SCAN+rVV10", "starting_structure": "an ordered model of a disordered alloy, made by putting other elements into a structure from the Materials Project or the Crystallography Open Database and relaxing it with the learned potential PET-OMat"}, "values": {"binding_energy_from_the_valence_band_top_eV": 73.16, "counted_from": "the valence band's top"}, "ground_state": {"method": "r²SCAN+rVV10", "program": "dft", "energy_above_hull_meV_per_atom": 6, "magnetic_order": "none"}, "notes_on_the_results": {"notes": ["The same calculation in plain r²SCAN gives 74.81 eV. Part of that difference is the core's own, and alike in all of the element's crystals.", "The remaining notes are on the crystal's structure and ground state.", "Another structure of this formula, one built by analogy with a form of In₃GaSb₄, in space group I-42m, lies 5 meV per atom below the crystal."]}, "run_times": {"this_property": ["HSE06 single point (8 atoms, 32 k-points): 14 s on 16 vCPUs (AMD EPYC).", "r²SCAN DFPT permittivity and Born charges with their ground state (8 atoms, 128 k-points, further k-points of its own for the field's response): 32 s on 16 vCPUs (AMD EPYC).", "pydefect, image-charge correction: 2 s on 4 vCPUs (AMD EPYC).", "HSE06 ΔSCF core-level binding energy from a ground state and a spin-polarised core-hole run (32 atoms, 2×2×2 k-mesh): 5.0 min on 32 vCPUs (AMD EPYC).", "r²SCAN+rVV10 single point (8 atoms, 32 k-points): 5 s on 4 vCPUs (AMD EPYC).", "r²SCAN single point (8 atoms, 32 k-points): 7 s on 4 vCPUs (AMD EPYC).", "r²SCAN ΔSCF core-level binding energy from a ground state and a spin-polarised core-hole run (32 atoms, 2×2×2 k-mesh): 35 s on 16 vCPUs (AMD EPYC).", "Together these used 3.0 vCPU-hours."]}}